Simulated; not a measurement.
{"formula": "Ti5Sn3S", "space_group": "P6_3/mcm", "property": "relaxed structure and formation energy", "method": {"name": "r²SCAN", "program": "dft", "known_error": "On alloys and other crystals with few anions or none in our tests, it missed measured formation enthalpies by 0.05 eV per atom and volumes by 1.5% on average. Its competing phases and elements may have used any of our builds. Put on one zero, their energies agreed within 0.13 meV per atom in nine of ten, but about one magnetic run in fifty ended in another state."}, "notes": ["A learned potential took the relaxation's first steps, and DFT finished it. No distortion of lower symmetry was looked for, except any that an order of spins or orbitals brings, so the crystal may be unstable against one.", "The values with spin–orbit coupling rest on a further run, with no atom moved. All the others leave it out.", "The hull is built from a list of measured and predicted phases of these elements, in the same method. Most of those were relaxed by a learned potential and then loosely by DFT, which in a few left the potential's cell as it was.", "In our tests the cohesive energies of 22 transition metals missed by 0.4 eV per atom on average, and a compound carries its elements' errors in proportion.", "The states at the Fermi level are averaged over about 0.1 eV.", "A label such as Ti1 counts that element's sites, in the structure's order.", "Our list of phases has no other structure of this formula, so none was compared."], "values": {"formation_energy_eV_per_atom": -0.705, "energy_above_hull_meV_per_atom": 0, "cohesive_energy_eV_per_atom": 4.72, "band_gap_eV": 0.0, "states_at_fermi_level_per_eV_per_atom": 0.61, "unenhanced_sommerfeld_coefficient_mJ_per_K2_per_mol_of_atoms": 1.44, "density_g_per_cm3": 6.49, "volume_Å3_per_atom": 17.84, "magnetic_order": "none", "formation_energy_with_spin_orbit_eV_per_atom": -0.706, "band_gap_with_spin_orbit_eV": 0.0, "states_at_fermi_level_with_spin_orbit_per_eV_per_atom": 0.61, "dimensions_of_bonding": 3, "is_polar": false, "nearest_neighbours_Å": {"Ti–S": 2.45, "Ti–Sn": 2.83, "Ti–Ti": 2.83}, "neighbours": {"Ti1": "8 Ti (2 at 2.83 and 6 at 3.41 Å) and 6 Sn at 2.84 Å", "Ti2": "2 S at 2.45 Å (70° apart), 5 Sn (1 at 2.83, 2 at 2.84 and 2 at 3.09 Å) and 10 Ti (4 at 3.41 and 6 at 3.47 Å)", "Sn": "9 Ti (1 at 2.83, 6 at 2.84 and 2 at 3.09 Å) and 2 Sn at 3.24 Å", "S": "6 Ti at 2.45 Å and 2 S at 2.83 Å"}, "lowest_mixture_of_other_formulas": [{"formula": "Ti6Sn5", "space_group": "P6_3/mmc", "share_of_atoms": 0.524, "formation_energy_eV_per_atom": -0.397, "structure_is_from": "the Materials Project"}, {"formula": "Ti5Sn3", "space_group": "P6_3/mcm", "share_of_atoms": 0.254, "formation_energy_eV_per_atom": -0.388, "structure_is_from": "the Materials Project"}, {"formula": "TiS", "space_group": "P-6m2", "share_of_atoms": 0.222, "formation_energy_eV_per_atom": -1.651, "structure_is_from": "the Materials Project"}], "energy_above_that_mixture_meV_per_atom": -32}, "structure": {"cell": {"a": 8.094, "c": 5.66}, "sites": [["Ti", "4d", "1/3", "2/3", 0], ["Ti", "6g", 0.2476, 0, 0.25], ["Sn", "6g", 0.5978, 0, 0.25], ["S", "2b", 0, 0, 0]], "relaxed_in": "r²SCAN", "before_relaxation": {"source": "a guess, made by putting other elements into another crystal's structure, and relaxing or resizing it with learned potentials", "space_group": "P6_3/mcm", "cell": {"a": 8.086, "c": 5.696}, "sites": [["Ti", "4d", "1/3", "2/3", 0], ["Ti", "6g", 0.2449, 0, 0.25], ["Sn", "6g", 0.5974, 0, 0.25], ["S", "2b", 0, 0, 0]]}}, "notes_on_the_results": {"notes": ["The formation energy is relative to ω-Ti (lower in r²SCAN than its usual form), grey Sn and orthorhombic S₈.", "The relaxed crystal is itself among the listed phases, one built by analogy with a form of Zr₅Sn₃S.", "No lower state came from starting with parallel or opposed spins."]}, "run_times": {"relaxation_and_ground_state": ["The learned potential PET-MAD, first guess at the structure, which DFT may not use (18 atoms): 8 s on 4 vCPUs (Intel Xeon).", "r²SCAN single point, 4 runs (18 atoms): from 15 s (175 k-points, light settings) to 28 s (36 k-points, spin-polarised) on 4 vCPUs (AMD EPYC), summing to 97 s.", "r²SCAN single point, 9 runs (spin-polarised, light settings): from 10 s (18 atoms, 175 k-points) to 1.9 min (36 atoms, 144 k-points) on 16 vCPUs (AMD EPYC), summing to 4.3 min.", "r²SCAN relaxation (18 atoms, 175 k-points, 5 steps): 14 s on 16 vCPUs (AMD EPYC).", "r²SCAN single point with band energies (18 atoms, 175 k-points, bands at 78 k-points): 17 s on 16 vCPUs (AMD EPYC).", "r²SCAN single point with density of states (18 atoms, 80 k-points, 640-point k-mesh for the density of states): 10 s on 16 vCPUs (AMD EPYC).", "r²SCAN+SOC single point with density of states (18 atoms, 80 k-points, 640-point k-mesh for the density of states): 36 s on 16 vCPUs (AMD EPYC).", "Together these used 97 vCPU-minutes."]}}